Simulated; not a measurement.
{"series": "Crystals of M(C9H14Si)(CO)3 (C9H14Si is C[Si](C)(C)c1ccccc1)", "what_changes": "the metal M, or the crystal's form", "about": "These values are gathered from the members' own records, and the series may have further members that aren't given here. A pair of members is compared in the methods that have both. The methods disagree on it if two put it in opposite orders, each by more than any stated margin, and it's otherwise too close to tell if one is within that margin. Signs are counted likewise. A percentage is null where the mean size is within the margin. Agreement between methods doesn't show that they're right.", "quantities": [{"quantity": "the static energy of sublimation, in kJ/mol", "methods_and_checks": ["Plane-wave PAW DFT in VASP 6.6.1, at 520 eV, without spin–orbit coupling. rev-vdW-DF2 relaxed the crystal, with its cell and in its starting symmetry unless a mode at Γ proved clearly unstable, and the free molecule. r²SCAN-D4, r²SCAN+rVV10 and, in all but the dearest crystals, PBE0-D4 are single points on those structures. The compound is taken to stay this crystal and to evaporate whole: melting, other crystal forms, the loss of a ligand and decomposition weren't calculated, so a value doesn't show that it can be sublimed. In a check against measurements, rev-vdW-DF2 met our marks for enthalpies and temperatures, but missed our mark for changes between like compounds. They're mostly halides, carbonyls, cyclopentadienyls and β-diketonates, with no amide or alkoxide. Some vibrations, single points and gases' shapes were redone after its first scores. On 69 measured crystals the enthalpy's mean error was 13% in rev-vdW-DF2, 13% in r²SCAN-D4, 19% in r²SCAN+rVV10 and 11% in PBE0-D4, with biases of +8%, +3%, +17% and +3%. Part of that is the measurements', as two of one compound differ by 13% on average, in the 39 that have several. In rev-vdW-DF2 the change between 92 like pairs was off by 14 kJ/mol (81% of its mean size), with the right sign in 40 of the 53 changes of 10 kJ/mol or more. On 29, the kelvins at which a measured pressure is reached were off by 8%, 12%, 8% and 12%, in that order of methods, and the pressures by a mean 1.0, 1.6, 1.0 and 1.7 powers of ten. For the 16 metal-organics, hypothetical packings included, log10 of the calculated pressure over the measured one averaged +1.2, +1.9, +0.1 and +2.4, and 9 M(acac)3's entropies of sublimation were 12 to 20% too high, which r²SCAN+rVV10's high enthalpies offset. Hypothetical packings were off by 24% in 25 enthalpies and 15% in 6 temperatures, in rev-vdW-DF2. The worst temperature, ZrBr4's, was off by -44%."], "members": [{"member": "Mo(C9H14Si)(CO)3 in P-1, COD 2009578", "rev-vdW-DF2": 117.1, "r²SCAN-D4": 111.2, "r²SCAN+rVV10": 124.1, "PBE0-D4": 110.5}, {"member": "W(C9H14Si)(CO)3 in P-1, hypothetical, packed as its analogue in COD 2009578", "rev-vdW-DF2": 120.0, "r²SCAN-D4": 113.9, "r²SCAN+rVV10": 127.2, "PBE0-D4": 115.2}], "agreement": {"margin": 2.0, "all methods": {"on_each_member's_sign": {"agree": 2, "disagree": 0}, "on_each_pair's_order": {"agree": 1, "disagree": 0}}, "r²SCAN-D4 against rev-vdW-DF2": {"on_each_member's_sign": {"agree": 2, "disagree": 0}, "on_each_pair's_order": {"agree": 1, "disagree": 0}, "mean_difference": -6.0, "mean_absolute_difference_as_percent_of_the_mean_size": 5.1, "mean_absolute_difference_in_changes_between_members_as_percent_of_their_mean_size": 6.9}, "r²SCAN+rVV10 against rev-vdW-DF2": {"on_each_member's_sign": {"agree": 2, "disagree": 0}, "on_each_pair's_order": {"agree": 1, "disagree": 0}, "mean_difference": 7.1, "mean_absolute_difference_as_percent_of_the_mean_size": 6.0, "mean_absolute_difference_in_changes_between_members_as_percent_of_their_mean_size": 6.9}, "PBE0-D4 against rev-vdW-DF2": {"on_each_member's_sign": {"agree": 2, "disagree": 0}, "on_each_pair's_order": {"agree": 1, "disagree": 0}, "mean_difference": -5.7, "mean_absolute_difference_as_percent_of_the_mean_size": 4.8, "mean_absolute_difference_in_changes_between_members_as_percent_of_their_mean_size": 62.1}}}]}